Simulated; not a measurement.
{"material": "amorphous Hf₀.₈Ca₀.₂O₁.₈ on 4H-SiC", "family": "amorphous insulators on GaN and silicon carbide", "design": {"channel": "4H-SiC", "host": "Hf", "guest": "Ca", "share": 0.2, "nitrogen": 0}, "what": "one cell of amorphous Hf₀.₈Ca₀.₂O₁.₈", "formula": "Ca7Hf28O63", "method": "Quenched from the melt with the learned potential PET-MAD, which also gave the vibrations, and relaxed with its cell in r²SCAN (our DFT code). The gap with vibrations is from one snapshot, so its difference from the gap at rest is noisy. A gap is at Γ. It passes over one filled level for every 20 anions, and up to as many empty ones that are spread over fewer than ten atoms. The optical permittivity is from r²SCAN in VASP.", "check_against_measurements": {"summary": "Barriers for holes were compared with 18 photoemission values from three groups, mostly of simple oxides on GaN. A change of insulator within one group's values was 0.63 eV off, against 1.03 eV for predicting no change, but among the metal oxides alone it was hardly better than predicting no change. Barriers for electrons failed the same check (1.6 eV off, no better than no change), and oxynitrides, the interface's own dipole and the other properties are unchecked.", "properties": {"barrier for holes": {"bar": "missed, with an error in a change of 0.63 eV, where 0.5 was allowed and predicting no change gives 1.03", "least_change_taken_as_resolved": "0.65 eV"}}, "failed": {"barrier for electrons": "an error in a change of 1.63 eV, against a bar of 0.50 and 1.60 for predicting no change"}}, "known_limit": "Against 12 measured cases on GaN and SiC, ten of this method's conduction edges were within about 0.8 eV, as often high as low. MgO's was about 3 eV too low, and that of an oxide of Al and Ti 1.5 eV too high. So a change in the barrier for electrons between insulators was no better than predicting none.", "caveats": ["By our own rule, a cell is partly crystallised if its cations' strongest Bragg peak is over half a perfect crystal's. Glassy ones have 0.15 to 0.4 of it, and some lie between.", "The hybrid's gaps of these glasses can miss those of real films by about 2 eV either way. Silica's is 9.9 eV against a measured 8.9 (Afanas'ev and Stesmans, 2000), and MgO's barriers on GaN are 2.3 eV for holes and 0.1 for electrons, against a measured 1.2 and 2.8 (Supardan and colleagues, 2019)."], "quench_ps": 13.8, "partly_crystallised": false, "density_g_cm3": 7.46, "optical_permittivity_zz": 3.686, "gap_ev": {"r2scan": 4.472, "hse06": 5.474, "dielectric_dependent_pbe0": 6.417, "dielectric_dependent_pbe0_with_vibrations": 6.306}, "cations": {"Ca": {"anions_around": 6.429, "median_bond_angstrom": 2.386}, "Hf": {"anions_around": 6.071, "median_bond_angstrom": 2.094}}, "largest_force_left_ev_angstrom": 0.051, "structure_from_learned_potential": {"lattice_angstrom": [[11.103, 0.0, 0.0], [0.0, 11.103, 0.0], [0.0, 0.0, 11.103]], "sites_fractional": [["Ca", 0.5466, 0.8962, 0.2911], ["O", 0.7339, 0.1766, 0.4649], ["O", 0.6493, 0.2894, 0.0346], ["O", 0.4432, 0.5243, 0.9934], ["Hf", 0.8748, 0.6721, 0.5587], ["Hf", 0.3358, 0.2216, 0.6256], ["Hf", 0.107, 0.1984, 0.4287], ["Hf", 0.8268, 0.6331, 0.8809], ["O", 0.8783, 0.5989, 0.0601], ["O", 0.3493, 0.8104, 0.3867], ["O", 0.431, 0.7679, 0.913], ["Hf", 0.3757, 0.8992, 0.0416], ["O", 0.5254, 0.1887, 0.8108], ["O", 0.7737, 0.0411, 0.6475], ["O", 0.7415, 0.9575, 0.2757], ["Hf", 0.8847, 0.4025, 0.3869], ["Hf", 0.6172, 0.311, 0.4127], ["O", 0.7833, 0.765, 0.7108], ["Ca", 0.4141, 0.5458, 0.7976], ["Hf", 0.7817, 0.999, 0.4383], ["O", 0.4747, 0.7257, 0.6444], ["O", 0.9208, 0.2883, 0.0665], ["O", 0.741, 0.3727, 0.278], ["O", 0.1216, 0.6143, 0.0666], ["Hf", 0.709, 0.4456, 0.7217], ["Ca", 0.8326, 0.9337, 0.0996], ["O", 0.008, 0.0469, 0.1736], ["O", 0.5163, 0.269, 0.2626], ["Hf", 0.3803, 0.1514, 0.2149], ["Ca", 0.8208, 0.9295, 0.8165], ["Ca", 0.3121, 0.6217, 0.1293], ["O", 0.5393, 0.4726, 0.6588], ["O", 0.0532, 0.7148, 0.5632], ["O", 0.5072, 0.2444, 0.5535], ["Hf", 0.5733, 0.6769, 0.9971], ["Hf", 0.0934, 0.043, 0.841], ["O", 0.0208, 0.9487, 0.7062], ["Hf", 0.5718, 0.1266, 0.9822], ["O", 0.8007, 0.4418, 0.8992], ["O", 0.9828, 0.9465, 0.9479], ["Hf", 0.0583, 0.2114, 0.1435], ["O", 0.8782, 0.8505, 0.4921], ["O", 0.912, 0.5797, 0.4096], ["O", 0.8505, 0.5477, 0.6933], ["O", 0.3249, 0.3375, 0.7706], ["Hf", 0.8091, 0.4367, 0.1005], ["Hf", 0.3172, 0.2093, 0.8988], ["O", 0.9836, 0.2547, 0.3065], ["O", 0.154, 0.1852, 0.9766], ["O", 0.2108, 0.1087, 0.5513], ["O", 0.2478, 0.3196, 0.4919], ["O", 0.6432, 0.5335, 0.1096], ["Hf", 0.3218, 0.9736, 0.4745], ["O", 0.4255, 0.0569, 0.3562], ["Hf", 0.5971, 0.1099, 0.6631], ["Hf", 0.6294, 0.8181, 0.6351], ["O", 0.7372, 0.2648, 0.7147], ["O", 0.9851, 0.3107, 0.526], ["O", 0.0937, 0.7735, 0.334], ["O", 0.5048, 0.0258, 0.1272], ["O", 0.6756, 0.6763, 0.5116], ["O", 0.729, 0.7704, 0.9685], ["O", 0.6355, 0.5893, 0.8379], ["O", 0.1523, 0.9971, 0.383], ["O", 0.9506, 0.4635, 0.2222], ["Hf", 0.8809, 0.1914, 0.6225], ["O", 0.4972, 0.4596, 0.4008], ["Hf", 0.5173, 0.3999, 0.1129], ["Ca", 0.8245, 0.2352, 0.9055], ["O", 0.7311, 0.0567, 0.9579], ["Hf", 0.0481, 0.908, 0.5418], ["O", 0.5861, 0.9467, 0.7527], ["Hf", 0.0835, 0.7821, 0.9733], ["O", 0.9692, 0.1707, 0.7757], ["O", 0.1852, 0.5649, 0.3221], ["O", 0.6204, 0.9345, 0.4958], ["Hf", 0.2138, 0.705, 0.4575], ["O", 0.2151, 0.2363, 0.2677], ["O", 0.207, 0.8944, 0.8923], ["Hf", 0.0207, 0.6295, 0.2101], ["O", 0.2313, 0.8084, 0.1099], ["O", 0.7355, 0.4158, 0.5157], ["O", 0.9856, 0.7062, 0.8514], ["O", 0.9916, 0.8039, 0.1362], ["O", 0.266, 0.0228, 0.1493], ["O", 0.25, 0.1108, 0.7651], ["O", 0.4157, 0.2481, 0.0484], ["Ca", 0.3687, 0.9004, 0.7593], ["O", 0.9612, 0.0756, 0.4921], ["O", 0.3298, 0.5724, 0.5091], ["Hf", 0.3113, 0.442, 0.3728], ["O", 0.4879, 0.7735, 0.1344], ["O", 0.3642, 0.4449, 0.204], ["Hf", 0.5211, 0.5854, 0.5286], ["O", 0.2279, 0.8535, 0.5805], ["O", 0.4046, 0.0389, 0.9261], ["Hf", 0.1266, 0.9166, 0.2196], ["O", 0.4225, 0.0446, 0.6126]]}, "structure_after_r2scan": {"lattice_angstrom": [[10.824, -0.058, 0.176], [-0.058, 11.232, 0.285], [0.176, 0.285, 11.52]], "sites_fractional": [["Ca", 0.5503, 0.8863, 0.2929], ["O", 0.6873, 0.1556, 0.4742], ["O", 0.6544, 0.2973, 0.0461], ["O", 0.4652, 0.5338, 0.9993], ["Hf", 0.8754, 0.6735, 0.544], ["Hf", 0.3287, 0.2217, 0.6208], ["Hf", 0.1146, 0.1898, 0.4084], ["Hf", 0.8145, 0.606, 0.833], ["O", 0.789, 0.5686, 0.0125], ["O", 0.3636, 0.8158, 0.4008], ["O", 0.4064, 0.7731, 0.9272], ["Hf", 0.3924, 0.8903, 0.0517], ["O", 0.5342, 0.1865, 0.8121], ["O", 0.774, 0.0205, 0.638], ["O", 0.7405, 0.9704, 0.2803], ["Hf", 0.8946, 0.3987, 0.3856], ["Hf", 0.6083, 0.3051, 0.4075], ["O", 0.7973, 0.7563, 0.7007], ["Ca", 0.4537, 0.6087, 0.8197], ["Hf", 0.7741, 0.001, 0.4362], ["O", 0.4758, 0.7282, 0.6477], ["O", 0.9268, 0.3044, 0.0631], ["O", 0.7551, 0.3352, 0.2887], ["O", 0.1047, 0.6168, 0.0847], ["Hf", 0.7146, 0.4081, 0.6754], ["Ca", 0.8318, 0.9573, 0.1098], ["O", 0.0138, 0.0564, 0.1774], ["O", 0.4997, 0.2803, 0.2682], ["Hf", 0.3927, 0.1403, 0.2107], ["Ca", 0.778, 0.9008, 0.8532], ["Ca", 0.3121, 0.6276, 0.1054], ["O", 0.5531, 0.4933, 0.6766], ["O", 0.0534, 0.7219, 0.5654], ["O", 0.5078, 0.2653, 0.5697], ["Hf", 0.6227, 0.6685, 0.0402], ["Hf", 0.0861, 0.0323, 0.8374], ["O", 0.0128, 0.9848, 0.6834], ["Hf", 0.5788, 0.138, 0.9816], ["O", 0.7646, 0.4265, 0.8382], ["O", 0.9656, 0.9398, 0.9477], ["Hf", 0.0689, 0.217, 0.1322], ["O", 0.8767, 0.8511, 0.4834], ["O", 0.9378, 0.5729, 0.4154], ["O", 0.8488, 0.5363, 0.6634], ["O", 0.3145, 0.3185, 0.76], ["Hf", 0.7924, 0.4221, 0.1217], ["Hf", 0.3229, 0.1961, 0.8899], ["O", 0.012, 0.2901, 0.2916], ["O", 0.1556, 0.1695, 0.9752], ["O", 0.2053, 0.1088, 0.5463], ["O", 0.2532, 0.3145, 0.4675], ["O", 0.6279, 0.5132, 0.1654], ["Hf", 0.3324, 0.9787, 0.4783], ["O", 0.4397, 0.0567, 0.3549], ["Hf", 0.6044, 0.1109, 0.6583], ["Hf", 0.6371, 0.8192, 0.6344], ["O", 0.7563, 0.235, 0.6936], ["O", 0.9801, 0.287, 0.5155], ["O", 0.1001, 0.786, 0.3454], ["O", 0.5239, 0.0303, 0.1253], ["O", 0.6778, 0.6758, 0.5109], ["O", 0.7182, 0.8154, 0.0336], ["O", 0.6433, 0.6716, 0.8621], ["O", 0.1633, 0.999, 0.3805], ["O", 0.9146, 0.5016, 0.2214], ["Hf", 0.9116, 0.1494, 0.6318], ["O", 0.5024, 0.4668, 0.4122], ["Hf", 0.5, 0.3997, 0.1125], ["Ca", 0.8393, 0.2519, 0.8977], ["O", 0.7405, 0.0749, 0.9494], ["Hf", 0.0486, 0.9121, 0.5326], ["O", 0.5841, 0.9407, 0.7472], ["Hf", 0.0631, 0.7789, 0.9824], ["O", 0.9847, 0.1794, 0.7827], ["O", 0.1918, 0.5826, 0.3289], ["O", 0.6139, 0.9161, 0.4901], ["Hf", 0.2205, 0.7127, 0.4648], ["O", 0.2198, 0.2104, 0.2473], ["O", 0.1765, 0.8756, 0.8687], ["Hf", 0.0317, 0.6408, 0.2407], ["O", 0.2204, 0.8158, 0.0977], ["O", 0.7379, 0.4053, 0.4966], ["O", 0.9651, 0.6919, 0.8746], ["O", 0.9847, 0.8045, 0.1552], ["O", 0.2876, 0.0021, 0.1649], ["O", 0.2542, 0.0957, 0.7665], ["O", 0.4116, 0.246, 0.0434], ["Ca", 0.3649, 0.9076, 0.7711], ["O", 0.9583, 0.0711, 0.4668], ["O", 0.3266, 0.5739, 0.5127], ["Hf", 0.3204, 0.4556, 0.3737], ["O", 0.4868, 0.7612, 0.1466], ["O", 0.3499, 0.4552, 0.2039], ["Hf", 0.5173, 0.5898, 0.5382], ["O", 0.2267, 0.8592, 0.5783], ["O", 0.4101, 0.033, 0.9342], ["Hf", 0.1288, 0.9192, 0.2206], ["O", 0.4262, 0.0543, 0.6087]]}, "run_times": ["r²SCAN and HSE06 on the channel's crystal in our DFT code (8 atoms): 8 s on 16 vCPUs (Intel Xeon).", "melt, quench and vibrations of the glass with PET-MAD, 6 runs (98 atoms): 2,226 to 2,984 s each on 4 vCPUs (AMD EPYC).", "r²SCAN relaxation of the glass in our DFT code, 6 runs (98 atoms): 132 to 1,008 s each on 16 vCPUs (AMD EPYC, Intel Xeon).", "levels of the glass in our DFT code, once with HSE06 and twice with dielectric-dependent PBE0, 6 runs (98 atoms): 414 to 530 s each on 16 vCPUs (AMD EPYC).", "melt and quench of the insulator on the channel with PET-MAD, 10 runs (278 atoms): 1,299 to 1,849 s each on 16 vCPUs (AMD EPYC).", "r²SCAN relaxation of the stack in our DFT code, 10 runs (374 atoms): 225 to 592 s each on 16 vCPUs (AMD EPYC, Intel Xeon)."]}